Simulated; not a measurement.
{"formula": "La2RhPt9", "space_group": "Cmmm", "property": "relaxed structure and formation energy", "method": {"name": "r²SCAN", "program": "our DFT code", "known_error": "On alloys and other crystals with few anions or none in our tests, it missed measured formation enthalpies by 0.05 eV per atom and volumes by 1.5% on average. Its competing phases and elements may have used any of our builds. Put on one zero, their energies agreed within 0.13 meV per atom in nine of ten, but about one magnetic run in fifty ended in another state."}, "notes": ["A learned potential took the relaxation's first steps, and DFT finished it. No distortion of lower symmetry was looked for, except any that an order of spins or orbitals brings, so the crystal may be unstable against one.", "The values with spin–orbit coupling rest on a further run, with no atom moved. All the others leave it out. In our tests on six compounds, our DFT code and VASP differed by 0.01 eV per atom on average in the coupling's effect on the formation energy.", "The hull is built from a list of measured and predicted phases of these elements, in the same method. Most of those were relaxed by a learned potential and then loosely by DFT, which in a few left the potential's cell as it was.", "In our tests the cohesive energies of 22 transition metals missed by 0.4 eV per atom on average, and a compound carries its elements' errors in proportion.", "The states at the Fermi level are averaged over about 0.1 eV.", "A label such as Pt1 counts that element's sites, in the structure's order.", "The formation energy is relative to double hcp La, fcc Rh and fcc Pt."], "structure": {"cell": {"a": 5.423, "b": 9.35, "c": 8.77}, "sites": [["La", "4k", 0, 0, 0.2473], ["Rh", "2b", 0.5, 0, 0], ["Pt", "2c", 0.5, 0, 0.5], ["Pt", "4e", 0.25, 0.25, 0], ["Pt", "4f", 0.25, 0.25, 0.5], ["Pt", "8n", 0, 0.3353, 0.2485]], "relaxed_in": "r²SCAN", "before_relaxation": {"source": "a guess, made by putting other elements into another crystal's structure, and relaxing or resizing it with learned potentials", "space_group": "Cmmm", "cell": {"a": 5.417, "b": 9.364, "c": 8.771}, "sites": [["La", "4k", 0, 0, 0.2468], ["Rh", "2b", 0.5, 0, 0], ["Pt", "2c", 0.5, 0, 0.5], ["Pt", "4e", 0.25, 0.25, 0], ["Pt", "4f", 0.25, 0.25, 0.5], ["Pt", "8n", 0, 0.3338, 0.2491]]}}, "values": {"formation_energy_eV_per_atom": -0.798, "energy_above_hull_meV_per_atom": 0, "cohesive_energy_eV_per_atom": 6.17, "band_gap_eV": 0.0, "states_at_fermi_level_per_eV_per_atom": 0.7, "unenhanced_sommerfeld_coefficient_mJ_per_K2_per_mol_of_atoms": 1.64, "density_g_per_cm3": 15.96, "volume_Å3_per_atom": 18.53, "magnetic_order": "none", "formation_energy_with_spin_orbit_eV_per_atom": -0.774, "band_gap_with_spin_orbit_eV": 0.0, "states_at_fermi_level_with_spin_orbit_per_eV_per_atom": 0.67, "dimensions_of_bonding": 3, "is_polar": false, "nearest_neighbours_Å": {"Rh–Pt": 2.67, "Pt–Pt": 2.69, "La–Pt": 3.12}, "neighbours": {"La": "16 Pt at 3.12 to 3.50 Å and 2 Rh at 3.47 Å", "Rh": "8 Pt (4 at 2.67 and 4 at 2.70 Å) and 4 La at 3.47 Å [icosahedron]", "Pt1": "8 Pt (4 at 2.69 and 4 at 2.70 Å) and 4 La at 3.50 Å [icosahedron]", "Pt2": "6 Pt (4 at 2.69 and 2 at 2.71 Å), 2 Rh at 2.70 Å and 4 La at 3.46 Å [icosahedron]", "Pt3": "8 Pt (2 at 2.70 and 6 at 2.71 Å) and 4 La at 3.49 Å [icosahedron]", "Pt4": "1 Rh at 2.67 Å, 8 Pt (5 at 2.69 to 2.71 and 3 at 3.08 to 3.15 Å) and 3 La (2 at 3.12 and 1 at 3.14 Å)"}, "lowest_mixture_of_other_formulas": [{"formula": "LaPt5", "space_group": "P6/mmm", "share_of_atoms": 0.5, "formation_energy_eV_per_atom": -0.83, "structure_is_from": "the Materials Project"}, {"formula": "LaRhPt4", "space_group": "Cmmm", "share_of_atoms": 0.5, "formation_energy_eV_per_atom": -0.764, "structure_is_by_analogy": true}], "energy_above_that_mixture_meV_per_atom": -1}, "notes_on_the_results": {"notes": ["Another structure of this formula, one from our own calculations in space group Immm, lies 2 meV per atom below the crystal, which counts as a tie, and has nearly the same volume.", "The relaxed crystal is itself among the listed phases, one built by analogy with a form of La₂Ni₉Al.", "No lower state came from starting with parallel or opposed spins."]}, "run_times": {"relaxation_and_ground_state": ["The learned potential PET-MAD, first guess at the structure, which DFT may not use (12 atoms): 15 s on 4 vCPUs (AMD EPYC).", "Our DFT code, r²SCAN single point, 9 runs (12 atoms): from 16 s (192 k-points, light settings) to 32 s (144 k-points, spin-polarised, light settings) on 4 vCPUs (AMD EPYC), summing to 3.4 min.", "Our DFT code, r²SCAN single point, 6 runs: from 13 s (12 atoms, 500 k-points) to 36 s (24 atoms, 96 k-points, spin-polarised, light settings) on 16 vCPUs (AMD EPYC), summing to 2.4 min.", "Our DFT code, r²SCAN relaxation, 2 runs (12 atoms): 13 s (180 k-points, 5 steps) and 20 s (500 k-points, 3 steps) on 16 vCPUs (AMD EPYC).", "Our DFT code, r²SCAN single point with band energies (12 atoms, 216 k-points, bands at 188 k-points): 19 s on 16 vCPUs (AMD EPYC).", "Our DFT code, r²SCAN single point with density of states (12 atoms, 108 k-points, 864-point k-mesh for the density of states): 16 s on 16 vCPUs (AMD EPYC).", "Our DFT code, r²SCAN+SOC single point with density of states (12 atoms, 108 k-points, 864-point k-mesh for the density of states): 39 s on 16 vCPUs (AMD EPYC).", "Together these used 82 vCPU-minutes."]}}